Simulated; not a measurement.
{"material": "amorphous SiO₂/largely crystalline HfO₂ with an oxide layer of Y, at 10.9×10¹⁴ cations/cm²", "family": "thinner and thicker dipole layers between amorphous silica and largely crystalline hafnia", "design": {"dopant": "Y", "codopant": null, "share": 50, "cations": 12}, "added_cations_1e14_per_cm2": {"Y": 10.88}, "method": "Learned potentials made this structure. NEP89 quenched the two films, and PET-MAD relaxed them, and then, with every mass set to 25 u, melted the middle of the stack at 5000 K, held it at 3200 K for 4.5 ps, cooled it to 1400 K in 9 ps and then to 100 K, and relaxed it. r²SCAN at 500 eV (PAW, Γ point, dipole correction) then relaxed it for up to 12 steps, towards 0.12 eV/Å. Atoms tagged 0 stayed where the potentials put them, and those tagged 2 moved as one body. The undoped stacks' and crystalline oxides' values were calculated beforehand in the DFT code, with the same PAW files. A threshold shift is the vacuum step of a blank, which is the same stack with a layer of HfO₂, less this stack's. The blank's layer has as many cations as this one. What HSE06 adds to the blank is taken from a blank with eight. No cell was tested for whether bonds still join the silica to the hafnia.", "check_against_measurements": "At this dose the method failed its check. With La, Al and Y, mean shifts from the blank were 0.37 V off, where predicting no shift gives 0.29, though the three came out in the measured order. From the stack with no layer, which wasn't the check's zero, they were 0.20 V off. The measured values were interpolated or scaled from other doses, and the other elements and quantities are unchecked at this one. Measured with Y alone, in other stacks: −0.14 V for 0.1 nm of its oxide, and −0.22 V for 0.7 nm (Zheng et al., IEEE Transactions on Electron Devices, 2022).", "limits": "There is no silicon channel, gate metal or fixed charge, and the layer was put at the interface by hand. The potentials have no explicit long-range electrostatics. PET-MAD's energies favour large dipoles more than r²SCAN's do, so it probably exaggerates differences between layers. The slab's free faces can set its gap. The melt's height is fixed by an assumed volume for each oxide, which the added thickness mostly repeats.", "note": "This is one small glass. Its step scatters from glass to glass by 0.6 to 1.2 V, depending on the layer, so only the mean of many is a prediction. A state's shares are as the DFT code divides it among the atoms, and another division would give other shares.", "zero_of_the_shifts": "The blank only adds HfO₂ to HfO₂, which should shift nothing, yet its vacuum step lies 0.41 ± 0.05 V from that of the stack with no layer, for an unknown cause. So the zero of these shifts is unsure by about that much, and those from the blank were mostly more negative than the measured ones.", "threshold_shift_of_all_cells_V": {"mean": -0.667, "standard_error": 0.079, "cells": 128, "mean_from_the_stack_with_no_layer": -0.257}, "r2SCAN": {"vacuum_step_hafnia_less_silica_eV": -1.874, "slab_gap_eV": 3.727, "highest_filled_state_shares": {"O": 0.95, "Si": 0.0, "Hf": 0.0, "Y": 0.04}, "lowest_empty_state_shares": {"O": 0.39, "Si": 0.0, "Hf": 0.61, "Y": 0.0}, "threshold_shift_V": 0.732, "largest_force_left_eV_per_angstrom": 0.052, "dopants": {"Y": {"effective_coordination_number": 5.11, "oxygen_bond_angstrom": 2.261, "share_of_its_oxygens_on_Si": 0.45, "share_of_its_oxygens_on_Hf": 0.29}}, "Si_O_Si_bridges": 42, "oxygens_on_one_Si": 12, "O_O_bonds": 0}, "structure_from_the_learned_potentials": {"cell_angstrom": [10.5, 10.5, 31.0], "elements": "O O O O O O Si O Si Si Si O O O O O Si Si Si O O O O O O Si Si Si O O O Si O O O O Si O O O O Si O O O O Si Si O O Si Si O O Si O O O O O Si Si Si Si O O O Si O O O Si O O Hf O O Hf O Hf O O O Hf O Hf O O O O Hf O Hf Hf Hf Hf O O O O O O Hf O O O Hf O Hf O O O O Hf O O Hf Hf O O O Hf O O Hf O Hf O O O Hf Hf O O O Hf Hf O O O O Hf O O Y O Y Y O O O O Y Y Y O O O O O Y Y O Y O Y O O O O O Y Y O", "tags": "101110011011010001010010011000100001011110010000100011110011111001010101211122122221221112212111211211222111121122221212211221122111221221112221111111111111111111111111111111", "positions_angstrom": [[7.588, 10.482, 9.944], [5.072, 6.774, 6.721], [6.459, 4.719, 9.526], [8.098, 2.401, 10.386], [2.294, 8.479, 11.686], [7.881, 7.636, 6.384], [1.552, 8.604, 6.727], [2.087, 0.994, 15.376], [4.851, 5.175, 9.714], [4.148, 9.952, 6.559], [7.167, 9.986, 11.445], [2.721, 6.038, 12.245], [2.979, 3.093, 6.628], [2.629, 3.76, 13.224], [3.766, 5.393, 8.451], [9.77, 1.144, 8.816], [4.413, 2.364, 6.86], [5.554, 0.179, 13.711], [8.202, 1.289, 9.22], [4.093, 4.252, 10.828], [1.189, 4.68, 8.21], [5.832, 3.13, 6.552], [4.203, 10.422, 16.342], [2.469, 7.542, 7.591], [9.342, 5.638, 5.663], [1.555, 7.007, 11.681], [2.078, 10.07, 11.278], [9.357, 4.074, 6.11], [6.7, 7.83, 8.576], [0.802, 9.751, 7.59], [1.063, 6.521, 10.209], [0.252, 5.694, 9.071], [4.373, 0.968, 6.012], [9.897, 6.681, 8.071], [2.63, 5.498, 6.128], [7.69, 6.694, 10.662], [3.447, 0.871, 9.013], [8.404, 9.552, 12.358], [0.8, 9.995, 10.258], [9.465, 1.25, 15.134], [7.975, 4.407, 11.81], [7.42, 2.819, 6.832], [1.883, 1.278, 8.83], [4.921, 5.168, 13.227], [0.444, 3.66, 6.022], [4.423, 2.023, 8.448], [1.805, 4.212, 6.754], [0.62, 0.262, 8.829], [7.864, 2.202, 13.16], [3.784, 10.035, 8.152], [9.432, 7.019, 6.531], [6.34, 7.835, 6.998], [4.431, 1.281, 14.158], [9.459, 4.946, 9.79], [6.393, 7.511, 10.125], [0.45, 6.927, 12.877], [8.34, 2.939, 5.424], [7.462, 1.465, 7.765], [5.007, 6.688, 10.288], [3.384, 0.298, 10.561], [7.954, 1.629, 14.659], [7.919, 5.111, 10.351], [3.675, 4.68, 12.36], [3.541, 6.37, 7.176], [8.438, 3.956, 7.508], [3.89, 2.726, 16.367], [2.795, 9.296, 5.854], [8.61, 2.903, 11.888], [5.598, 9.187, 6.434], [6.187, 8.731, 11.118], [0.24, 7.899, 5.987], [3.68, 1.292, 15.653], [7.827, 3.192, 23.558], [6.355, 5.028, 21.836], [2.428, 6.899, 21.409], [8.833, 6.777, 19.702], [7.826, 10.194, 23.559], [3.988, 1.439, 24.055], [7.956, 4.86, 17.432], [1.323, 6.688, 25.15], [7.87, 1.441, 25.515], [10.355, 6.69, 23.756], [10.354, 3.19, 23.758], [7.471, 3.273, 21.474], [2.617, 4.938, 25.526], [1.323, 3.188, 25.151], [0.652, 3.507, 20.706], [3.892, 10.197, 19.874], [8.986, 1.501, 21.9], [7.87, 4.94, 25.514], [6.577, 3.187, 25.145], [3.82, 8.435, 21.918], [9.24, 4.939, 24.043], [2.394, 2.949, 21.422], [4.921, 5.086, 20.229], [7.722, 10.203, 21.386], [0.177, 1.438, 25.571], [8.926, 4.982, 21.816], [10.312, 1.558, 18.056], [5.431, 1.437, 25.576], [6.496, 1.417, 21.487], [8.211, 9.182, 17.035], [1.323, 10.187, 25.151], [0.176, 4.94, 25.572], [2.577, 6.692, 23.569], [6.188, 6.608, 19.881], [9.915, 4.938, 19.815], [5.984, 3.403, 20.006], [5.173, 1.465, 19.896], [10.353, 10.188, 23.76], [9.281, 10.208, 20.037], [3.762, 1.434, 21.958], [5.101, 10.188, 23.763], [6.577, 6.687, 25.144], [2.618, 1.442, 25.528], [5.43, 8.437, 25.576], [5.194, 8.499, 19.982], [9.24, 1.439, 24.043], [1.328, 1.115, 21.012], [2.575, 3.193, 23.568], [7.828, 6.692, 23.558], [7.592, 6.699, 21.444], [1.327, 8.68, 21.282], [2.618, 8.441, 25.525], [3.99, 8.438, 24.054], [9.0, 8.376, 21.897], [10.244, 8.295, 20.037], [5.43, 4.938, 25.576], [7.869, 8.44, 25.513], [3.614, 6.967, 19.792], [2.674, 10.189, 21.458], [10.087, 1.642, 20.058], [0.176, 8.437, 25.573], [5.101, 3.188, 23.763], [6.45, 10.172, 19.646], [6.577, 10.187, 25.145], [9.241, 8.438, 24.043], [0.313, 4.379, 18.178], [7.466, 2.72, 15.757], [5.836, 1.714, 18.057], [5.102, 6.687, 23.762], [3.988, 4.938, 24.055], [2.575, 10.194, 23.569], [3.386, 4.933, 21.692], [10.181, 10.067, 16.827], [6.845, 0.375, 14.793], [5.469, 6.994, 14.187], [7.451, 6.986, 17.045], [0.791, 6.344, 20.443], [4.93, 9.202, 13.841], [1.805, 0.245, 12.71], [0.518, 8.733, 18.345], [9.502, 3.334, 16.712], [3.809, 6.813, 17.206], [6.28, 10.247, 17.212], [3.391, 2.789, 19.729], [5.597, 6.04, 16.21], [4.351, 4.84, 18.303], [3.284, 7.361, 15.031], [6.51, 8.497, 21.557], [1.764, 5.527, 14.535], [2.544, 9.369, 14.439], [7.645, 7.306, 14.821], [9.299, 8.217, 13.744], [10.169, 2.732, 12.115], [0.996, 2.209, 13.706], [5.485, 8.285, 17.945], [0.417, 8.96, 15.041], [0.429, 3.858, 15.136], [6.133, 0.478, 12.231], [2.332, 5.411, 16.582], [5.994, 3.796, 17.034], [2.442, 3.689, 17.753], [8.709, 3.184, 19.842]]}, "structure_after_r2SCAN": {"cell_angstrom": [10.5, 10.5, 31.0], "elements": "O O O O O O Si O Si Si Si O O O O O Si Si Si O O O O O O Si Si Si O O O Si O O O O Si O O O O Si O O O O Si Si O O Si Si O O Si O O O O O Si Si Si Si O O O Si O O O Si O O Hf O O Hf O Hf O O O Hf O Hf O O O O Hf O Hf Hf Hf Hf O O O O O O Hf O O O Hf O Hf O O O O Hf O O Hf Hf O O O Hf O O Hf O Hf O O O Hf Hf O O O Hf Hf O O O O Hf O O Y O Y Y O O O O Y Y Y O O O O O Y Y O Y O Y O O O O O Y Y O", "tags": "101110011011010001010010011000100001011110010000100011110011111001010101211122122221221112212111211211222111121122221212211221122111221221112221111111111111111111111111111111", "positions_angstrom": [[7.607, 10.461, 9.899], [5.072, 6.774, 6.721], [6.494, 4.761, 9.457], [8.065, 2.45, 10.308], [2.377, 8.492, 11.611], [7.881, 7.636, 6.384], [1.552, 8.604, 6.727], [2.091, 1.143, 15.264], [4.885, 5.182, 9.676], [4.148, 9.952, 6.559], [7.178, 10.015, 11.402], [2.784, 6.037, 12.119], [2.979, 3.093, 6.628], [2.678, 3.774, 13.121], [3.766, 5.393, 8.451], [9.77, 1.144, 8.816], [4.413, 2.364, 6.86], [5.559, 0.293, 13.57], [8.202, 1.289, 9.22], [4.17, 4.219, 10.773], [1.189, 4.68, 8.21], [5.832, 3.13, 6.552], [4.226, 10.574, 16.154], [2.469, 7.542, 7.591], [9.342, 5.638, 5.663], [1.626, 7.034, 11.601], [2.105, 10.072, 11.236], [9.357, 4.074, 6.11], [6.7, 7.83, 8.576], [0.802, 9.751, 7.59], [1.08, 6.559, 10.155], [0.252, 5.694, 9.071], [4.373, 0.968, 6.012], [9.897, 6.681, 8.071], [2.63, 5.498, 6.128], [7.723, 6.723, 10.635], [3.447, 0.871, 9.013], [8.421, 9.661, 12.33], [0.809, 9.98, 10.244], [9.492, 1.357, 14.962], [7.983, 4.451, 11.76], [7.42, 2.819, 6.832], [1.883, 1.278, 8.83], [4.968, 5.193, 13.161], [0.444, 3.66, 6.022], [4.423, 2.023, 8.448], [1.805, 4.212, 6.754], [0.62, 0.262, 8.829], [7.88, 2.218, 12.986], [3.784, 10.035, 8.152], [9.432, 7.019, 6.531], [6.34, 7.835, 6.998], [4.411, 1.384, 13.962], [9.473, 4.94, 9.775], [6.409, 7.519, 10.122], [0.53, 6.975, 12.803], [8.34, 2.939, 5.424], [7.462, 1.465, 7.765], [5.032, 6.685, 10.288], [3.411, 0.308, 10.551], [7.982, 1.734, 14.497], [7.932, 5.145, 10.301], [3.741, 4.678, 12.286], [3.541, 6.37, 7.176], [8.438, 3.956, 7.508], [3.935, 2.885, 16.14], [2.795, 9.296, 5.854], [8.637, 2.958, 11.77], [5.598, 9.187, 6.434], [6.221, 8.723, 11.141], [0.24, 7.899, 5.987], [3.69, 1.442, 15.472], [7.938, 3.426, 23.202], [6.479, 5.261, 21.505], [2.522, 7.124, 21.064], [8.931, 7.023, 19.334], [7.937, 10.428, 23.202], [4.099, 1.673, 23.699], [8.01, 5.039, 17.21], [1.434, 6.922, 24.794], [7.981, 1.675, 25.159], [10.466, 6.924, 23.4], [10.465, 3.424, 23.402], [7.584, 3.491, 21.123], [2.728, 5.172, 25.17], [1.434, 3.422, 24.795], [0.807, 3.744, 20.278], [3.991, 10.415, 19.536], [9.096, 1.734, 21.559], [7.981, 5.174, 25.157], [6.688, 3.421, 24.789], [3.932, 8.666, 21.567], [9.351, 5.173, 23.687], [2.507, 3.167, 21.079], [5.041, 5.319, 19.92], [7.836, 10.424, 21.032], [0.288, 1.672, 25.215], [9.048, 5.212, 21.464], [10.521, 1.823, 17.777], [5.542, 1.671, 25.22], [6.62, 1.636, 21.154], [8.319, 9.362, 16.802], [1.434, 10.421, 24.795], [0.287, 5.173, 25.216], [2.688, 6.926, 23.213], [6.308, 6.831, 19.535], [10.001, 5.182, 19.46], [6.077, 3.617, 19.694], [5.271, 1.677, 19.582], [10.464, 10.422, 23.404], [9.4, 10.441, 19.692], [3.888, 1.655, 21.611], [5.212, 10.422, 23.407], [6.688, 6.921, 24.788], [2.729, 1.676, 25.171], [5.541, 8.671, 25.22], [5.29, 8.72, 19.678], [9.351, 1.673, 23.687], [1.424, 1.35, 20.752], [2.686, 3.427, 23.212], [7.939, 6.926, 23.202], [7.708, 6.93, 21.095], [1.44, 8.904, 20.954], [2.729, 8.674, 25.169], [4.101, 8.672, 23.697], [9.117, 8.605, 21.548], [10.362, 8.52, 19.708], [5.541, 5.172, 25.22], [7.98, 8.674, 25.156], [3.723, 7.179, 19.472], [2.776, 10.416, 21.112], [10.221, 1.878, 19.752], [0.287, 8.671, 25.217], [5.212, 3.422, 23.407], [6.552, 10.37, 19.341], [6.688, 10.421, 24.789], [9.352, 8.672, 23.686], [0.35, 4.665, 17.814], [7.52, 2.885, 15.533], [5.942, 1.896, 17.76], [5.213, 6.921, 23.405], [4.099, 5.172, 23.698], [2.686, 10.428, 23.213], [3.494, 5.152, 21.355], [10.286, 10.283, 16.598], [6.842, 0.518, 14.651], [5.546, 7.089, 13.988], [7.517, 7.165, 16.864], [0.884, 6.576, 20.114], [4.988, 9.304, 13.74], [1.805, 0.265, 12.648], [0.715, 8.98, 18.075], [9.531, 3.517, 16.476], [3.883, 6.956, 16.978], [6.36, 10.407, 16.943], [3.484, 2.934, 19.396], [5.679, 6.191, 16.004], [4.408, 4.997, 18.049], [3.356, 7.458, 14.829], [6.624, 8.709, 21.239], [1.826, 5.614, 14.366], [2.631, 9.471, 14.36], [7.713, 7.413, 14.642], [9.389, 8.313, 13.646], [10.198, 2.791, 11.958], [1.023, 2.281, 13.548], [5.569, 8.472, 17.652], [0.504, 9.073, 14.907], [0.48, 3.966, 14.929], [6.128, 0.553, 12.085], [2.399, 5.553, 16.387], [6.038, 3.99, 16.765], [2.441, 3.806, 17.5], [8.825, 3.397, 19.502]]}, "run_times": ["melt and quench of 2 cells with the learned potential PET-MAD, 64 runs (174 atoms): 2,222 to 5,512 s each on 4 vCPUs (AMD EPYC, Intel Xeon).", "r²SCAN relaxation, 128 runs (174 atoms): 111 to 937 s each on 16 vCPUs (AMD EPYC, Intel Xeon).", "HSE06 single point, 4 runs (174 atoms): 446 to 554 s each on 16 vCPUs (AMD EPYC)."]}